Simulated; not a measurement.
{"formula": "Li3Pb2NpS6", "space_group": "C2/m", "property": "band gap", "method": {"name": "HSE06, without phonons or spin–orbit coupling", "program": "dft", "known_error": "We have no test on such magnets, and in our tests on four magnetic dioxides of actinides HSE06 missed the measured gap by 0.3 eV on average."}, "notes": ["Whether the gap is direct is judged in the zone of the magnetic cell, which is twice as large as the crystal's primitive cell and folds its bands.", "Spin–orbit coupling, which is left out, splits a partly filled f shell, and may change this gap markedly.", "The remaining notes are on the crystal's structure and ground state.", "A partly filled 5f shell has several states in r²SCAN, and a calculation can end in one that is up to 0.1 eV per atom above the lowest, with another gap and another ranking of the magnetic orders.", "The ground state's moments on neptunium are the spins alone, without the orbital moments that spin–orbit coupling brings. The real moments on neptunium, and their order, may be quite different, or they may vanish.", "r²SCAN puts the filled 5f levels of neptunium too high and the empty ones too low, so the real gap may be much wider than r²SCAN's.", "r²SCAN can choose the wrong magnetic order, or give one to a crystal that really has none."], "structure": {"cell": {"a": 6.984, "b": 12.537, "c": 6.51, "beta": 109.23}, "sites": [["Li", "2a", 0, 0, 0], ["Li", "4g", 0, 0.3699, 0], ["Pb", "4h", 0, 0.1726, 0.5], ["Np", "2d", 0, 0.5, 0.5], ["S", "4i", 0.2626, 0, 0.7414], ["S", "8j", 0.2267, 0.3537, 0.7568]], "relaxed_in": "r²SCAN", "starting_structure": "a calculated one from the Alexandria database"}, "values": {"band_gap_eV": 1.2, "gap_type": "indirect, but nearly direct", "least_direct_gap_eV": 1.23, "band_gap_with_spin_orbit_eV": null}, "ground_state": {"method": "r²SCAN", "program": "dft", "energy_above_hull_meV_per_atom": 50, "band_gap_eV": 0.77, "band_gap_with_spin_orbit_eV": 0.67, "magnetic_order": "antiferromagnetic", "kind_of_order_is_decided_in_this_method": false}, "notes_on_the_results": {"notes": ["HSE06 with spin–orbit coupling isn't set up here for magnets. The change that the coupling makes in r²SCAN would leave a gap of 1.10 eV, but what it does to this partly filled shell there needn't hold in HSE06.", "The remaining notes are on the crystal's structure and ground state.", "A run with spin–orbit coupling can settle in several states, so it was started both afresh and from the saved density of a run without the coupling. The start from the density gives the values with the coupling, since it ended 37 meV per Np atom below the fresh start, which had a gap of 0.65 eV. These starts can't rule out a still lower state. Each run that read the density was on the DFT code, and its time includes a repeat of the run that saved it."]}, "run_times": {"this_property": ["HSE06 single point with band energies, with its SCF unconverged (24 atoms, 12 k-points, bands at 7 k-points, spin-polarised): 3.1 min on 16 vCPUs (Intel Xeon).", "HSE06 single point with band energies, 2 runs (24 atoms, 12 k-points, bands at 7 k-points, spin-polarised): 20 to 25 min each on 16 vCPUs (Intel Xeon).", "PBEsol+U single point, 2 runs (24 atoms, 9 k-points, spin-polarised): 25 to 48 s each on 4 vCPUs (Intel Xeon).", "PBEsol+U search for the lowest filling of the orbitals (24 atoms, 9 k-points, spin-polarised, light settings): 6.6 min on 4 vCPUs (Intel Xeon).", "Together these used 13 vCPU-hours."]}}